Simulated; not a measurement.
{"formula": "Pd2RhSn", "space_group": "P4/mmm", "property": "plasma frequency and Fermi velocity", "method": {"name": "r²SCAN", "program": "The DFT code and BoltzTraP2 26.3.1", "known_error": "In our tests on 28 metals, its plasma frequencies missed the measured ones by 13% in the median and were mostly too high, most of all in the magnets Fe and FeSn, at 1.7 and 2.6 times the measured."}, "notes": ["BoltzTraP2 interpolated the bands from 720 irreducible k-points. The sums over the Fermi surface are at 300 K, without spin–orbit coupling. The plasma frequency is Drude's, unscreened. All electrons are taken to have one mean free path λ, which isn't calculated. Correlations that make electrons heavier are left out."], "structure": {"cell": {"a": 3.923, "c": 4.081}, "sites": [["Pd", "2e", 0, 0.5, 0.5], ["Rh", "1a", 0, 0, 0], ["Sn", "1c", 0.5, 0.5, 0]], "relaxed_in": "r²SCAN", "starting_structure": "a calculated one from the Alexandria database"}, "values": {"plasma_frequency_eV": 4.37, "rms_fermi_velocity_1e5_m_per_s": 3.26, "resistivity_times_mean_free_path_1e-16_ohm_m2": 9.54, "lowest_plasma_frequency_eV": 3.83, "highest_plasma_frequency_eV": 4.61, "resistivity_times_mean_free_path_along_best_axis_1e-16_ohm_m2": 9.07, "resistivity_times_mean_free_path_along_worst_axis_1e-16_ohm_m2": 10.6}, "ground_state": {"method": "r²SCAN", "program": "dft", "energy_above_hull_meV_per_atom": 72, "magnetic_order": "none"}, "notes_on_the_results": {"notes": ["The plasma frequency is 4.61 eV in the ab plane and 3.83 along c, with a root mean square of 4.37. On their own k-mesh, these sums have 1.08 states per eV and atom at the Fermi level.", "The resistivity times λ is 9.07 × 10⁻¹⁶ Ω m² in the ab plane and 10.6 along c, with a harmonic mean of 9.54."]}, "run_times": {"this_property": ["r²SCAN single point with band energies, 5 runs (4 atoms, 686 k-points): from 8 s (bands at 120 k-points) to 16 s (bands at 720 k-points) on 4 vCPUs (AMD EPYC), summing to 61 s.", "BoltzTraP2, band interpolation and Boltzmann transport, 3 runs (4 atoms): from 3 s (6 bands, 120 irreducible k-points) to 8 s (7 bands, 720 irreducible k-points) on 4 vCPUs (AMD EPYC), summing to 15 s.", "Together these used 5.1 vCPU-minutes."]}}